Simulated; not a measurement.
{"formula": "LaAlO3", "space_group": "Pm-3m", "property": "Seebeck coefficient against doping and temperature", "of": {"carriers": "electrons"}, "method": {"name": "Boltzmann equation at a constant relaxation time, on HSE06's bands with spin–orbit coupling, as our own script fitted them to its levels and r²SCAN's", "program": "The DFT code and BoltzTraP2 26.3.1", "known_error": "In our only tests with gaps over 1 eV in r²SCAN, on three oxides and TiCoSb, whose gaps reach 2.2 eV, it fell short of all 14 measured coefficients, typically by a third."}, "notes": ["BoltzTraP2 interpolated the bands from 138 k-points that symmetry leaves distinct, and misses further points near the edges by about 1 meV.", "Each mass is that of one parabolic band with as many electrons and the same conductivity or Seebeck coefficient.", "While one sign of carrier conducts, the coefficient depends on how the relaxation time changes with energy, and not on its length. The second set of values has scattering in proportion to the density of states, which in doped crystals missed measurements by more, nearly always falling short, and sometimes had the wrong sign.", "The highest power factor is sought among the dopings of 10¹⁷ to 10²¹ per cm³ that give the coefficient the carriers' own sign, and leave the Fermi level within 0.5 eV of the gap.", "Doping only moves the Fermi level in the static crystal's bands, which is crude at 10²¹ per cm³. Phonon drag and polarons are left out, and whether the crystal can be so doped or so heated isn't calculated.", "The remaining notes are on the crystal's structure and ground state.", "A measured crystal that otherwise matches it is reported with a distortion to a lower symmetry, which the calculated one lacks.", "The gap in r²SCAN is typically 20 to 30% too narrow, by our tests."], "values": {"net_doping_per_cm3": [1e+18, 1e+19, 1e+20, 1e+21], "seebeck_coefficient_microvolt_per_K": {"300 K": [-453, -259, -96, -23], "600 K": [-544, -347, -164, -46], "900 K": [-598, -401, -211, -69]}, "seebeck_coefficient_with_scattering_by_density_of_states_microvolt_per_K": {"300 K": [-403, -213, -66, -10], "600 K": [-494, -299, -122, -21], "900 K": [-547, -350, -164, -34]}, "conductivity_over_relaxation_time_1e18_per_ohm_m_s": {"300 K": [0.06, 0.6, 5.8, 50], "600 K": [0.058, 0.58, 5.7, 49], "900 K": [0.056, 0.56, 5.5, 49]}, "fermi_level_above_the_conduction_band_bottom_eV": {"300 K": [-0.07, -0.01, 0.1, 0.45], "600 K": [-0.2, -0.08, 0.08, 0.44], "900 K": [-0.35, -0.16, 0.04, 0.43]}, "conductivity_mass_in_electron_masses": {"300 K": [0.47, 0.47, 0.48, 0.56], "600 K": [0.48, 0.49, 0.5, 0.57], "900 K": [0.5, 0.5, 0.51, 0.58]}, "seebeck_mass_in_electron_masses": {"300 K": [0.73, 0.73, 0.74, 0.77], "600 K": [0.74, 0.74, 0.75, 0.77], "900 K": [0.75, 0.75, 0.76, 0.78]}, "highest_power_factor_over_relaxation_time_1e10_W_per_m_K2_s": {"300 K": 5.6, "600 K": 16, "900 K": 28}, "doping_at_that_power_factor_per_cm3": {"300 K": 6e+19, "600 K": 2e+20, "900 K": 3e+20}, "seebeck_coefficient_at_that_power_factor_microvolt_per_K": {"300 K": -130, "600 K": -133, "900 K": -134}, "gap_of_these_bands_eV": 4.85}, "structure": {"cell": {"a": 3.787}, "sites": [["La", "1a", 0, 0, 0], ["Al", "1b", 0.5, 0.5, 0.5], ["O", "3c", 0, 0.5, 0.5]], "relaxed_in": "r²SCAN", "starting_structure": "a calculated one from the Materials Project"}, "ground_state": {"method": "r²SCAN", "program": "dft", "energy_above_hull_meV_per_atom": 0, "magnetic_order": "none"}, "notes_on_the_results": {"notes": ["The bands are r²SCAN's, corrected by a fit to HSE06's own levels at 58 k-points. Near the edges the fit misses a point that is left out of it by about 2 meV, on average.", "The bands have a gap of 4.85 eV, against a gap of 4.01 eV in r²SCAN with spin–orbit coupling. HSE06 places f bands only roughly, so these results would be unreliable if the narrow f bands of La lay near a band edge, which this calculation doesn't tell.", "Within 0.3 eV of their bottom, the conduction bands have minima at Γ (one valley, shared by 2 bands)."]}, "run_times": {"this_property": ["r²SCAN+SOC single point with band energies, 5 runs (5 atoms, 256 k-points): from 9 s (bands at 8 k-points) to 26 s (bands at 125 k-points) on 4 vCPUs (AMD EPYC), summing to 76 s.", "Gaussian-process model of a hybrid's correction to the bands, 3 runs: 1 to 3 s each on 4 vCPUs (Intel Xeon), summing to 5 s.", "HSE06+SOC single point with band energies, 2 runs (5 atoms, 5×5×5 k-mesh, light settings): 91 s (bands at 20 k-points) and 3.5 min (bands at 28 k-points) on 16 vCPUs.", "BoltzTraP2, band interpolation and Boltzmann transport (5 atoms, 5 bands, 138 irreducible k-points): 7 s on 4 vCPUs (Intel Xeon).", "BoltzTraP2, band interpolation and search for valleys (5 atoms, 5 bands, 138 irreducible k-points): 4 s on 4 vCPUs (Intel Xeon).", "Together these used 87 vCPU-minutes."]}}